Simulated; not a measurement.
{"formula": "Ti2GaN", "space_group": "P6_3/mmc", "property": "the elastic constants, and the bulk, shear and Young's moduli, in HSE06", "method": {"name": "small strains in HSE06, starting from the crystal as relaxed in HSE06", "program": "dft", "run_in": "HSE06", "as_run": ["The DFT code strained the relaxed crystal in HSE06. Its stresses are corrected for a coarse k-mesh by runs of r²SCAN. r²SCAN has next to no gap there, so a second coarse mesh checks that correction."], "in_general": "The crystal is relaxed in HSE06, with D3 dispersion if its ground state is in HSE06+D3 or has layers, chains or molecules, and strained slightly along each independent direction, in its magnetic order. Each cell's atoms are relaxed on a coarse k-mesh, and r²SCAN's change of stress on a fine one corrects for that, except in magnetic, correlated or nearly gapless insulators. The moduli are Hill's means at 0 K. The DFT code relaxes the crystal and each strained cell's atoms, and gives the stresses. Our own scripts combine them and fit the constants.", "caveats": ["Those differ slightly, which adds to the error of any difference between the runs, and can by itself fail a check."]}, "values": {"bulk_modulus_in_HSE06_in_GPa": 179, "shear_modulus_in_HSE06_in_GPa": 126, "Young's_modulus_in_HSE06_in_GPa": 307}, "structure": {"cell": {"a": 2.979, "c": 13.284}, "sites": [["Ti", "4f", "1/3", "2/3", 0.5861], ["Ga", "2c", "1/3", "2/3", 0.25], ["N", "2a", 0, 0, 0]], "relaxed_in": "HSE06", "starting_structure": "a calculated one from the Materials Project"}, "notes_on_the_results": {"notes": ["The DFT code strained the relaxed crystal in HSE06. Its stresses are corrected for a coarse k-mesh by runs of r²SCAN. r²SCAN has next to no gap there, so a second coarse mesh checks that correction.", "Elastic constants in GPa (atoms relaxed under strains of about 2%, x along a and y in the plane of a and b): C₁₁ = 349, C₁₂ = 84.6, C₁₃ = 107, C₃₃ = 312, C₄₄ = 133.", "A polycrystal, by Hill's mean: bulk modulus 179 GPa, shear modulus 126 GPa, Young's modulus 307 GPa, Poisson's ratio 0.21.", "With 300 k-points on the coarse mesh in place of 162, the bulk and shear moduli are 179 and 126 GPa, and single strains' stiffnesses move by up to 2%.", "Held at HSE06's lattice and not its own, and with its atoms relaxed, r²SCAN gives a bulk modulus of 180 GPa and a shear modulus of 124 GPa."], "on_the_method": {"caveats": ["With 300 k-points on the coarse mesh in place of 162, the bulk and shear moduli are 179 and 126 GPa, and single strains' stiffnesses move by up to 2%."]}}, "run_times": {"this_calculation": ["r²SCAN relaxation in a fixed cell for the elastic constants, 5 runs (8 atoms, 2,645 k-points): from 12 s (3 steps) to 63 s (5 steps) on 16 vCPUs, summing to 2.8 min.", "HSE06 relaxation in a fixed cell for the elastic constants, 4 runs (8 atoms, 162 k-points): from 43 s (3 steps) to 5.0 min (5 steps) on 16 vCPUs, summing to 8.7 min.", "r²SCAN single point for the elastic constants, 8 runs (8 atoms): from 4 s (162 k-points) to 8 s (300 k-points) on 4 vCPUs (AMD EPYC), summing to 44 s.", "r²SCAN single point for the elastic constants, 2 runs (8 atoms, 2,645 k-points): 13 s each on 4 vCPUs (AMD EPYC).", "r²SCAN single point for the elastic constants, 2 runs (8 atoms, 2,645 k-points): 20 to 28 s each on 16 vCPUs.", "HSE06 single point for the elastic constants, 4 runs (8 atoms, 300 k-points): 33 s to 3.4 min each on 16 vCPUs, summing to 7.0 min.", "Together these used 5.2 vCPU-hours."]}}